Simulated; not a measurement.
{"formula": "Ba8As3P2", "space_group": "P2/m", "property": "electric field gradients and quadrupole couplings", "method": {"name": "r²SCAN+rVV10", "program": "dft", "known_error": "In our tests on 74 crystals, none a known magnet or with a U, 83 quadrupole couplings lay typically 10% from the measured ones, but small ones can be far off, and in four salts with nearly degenerate d orbitals Fe's Mössbauer splittings were mostly 1.6 to 3 times too large."}, "notes": ["The gradients are for atoms at rest. Vzz is the tensor's principal value of largest size. A coupling is the size of eQVzz/h, for the isotope's tabulated quadrupole moment Q (Stone, IAEA, INDC(NDS)-0833, 2021). A site's number counts its element's sites in the structure's order.", "The gradients are those of the magnetic state, whose order, uneven filling of the orbitals or slight distortion can give a site a gradient or an asymmetry that the structure's symmetry forbids. Where it makes a site's atoms differ, the largest is given. An NQR line leaves out the hyperfine field of that order, which would split it.", "The remaining notes are on the crystal's structure and ground state.", "r²SCAN+rVV10 can choose the wrong magnetic order, or give one to a crystal that really has none."], "caution": "The crystal's structure or ground state is in some doubt; see the notes after the results.", "structure": {"cell": {"a": 8.811, "b": 5.083, "c": 12.355, "beta": 104.22}, "sites": [["Ba", "2m", 0.1239, 0, 0.3953], ["Ba", "2m", 0.3622, 0, 0.1511], ["Ba", "2n", 0.1036, 0.5, 0.8571], ["Ba", "2n", 0.3607, 0.5, 0.6019], ["As", "1a", 0, 0, 0], ["As", "2n", 0.2715, 0.5, 0.307], ["P", "2m", 0.2348, 0, 0.6904]], "relaxed_in": "r²SCAN+rVV10", "starting_structure": "a calculated one from the Alexandria database"}, "values": {"sites": {"Ba1": {"Vzz_1e21_V_per_m2": 7.19, "asymmetry": 0.57, "isotope": "137Ba", "quadrupole_coupling_size_MHz": 41.1, "highest_NQR_line_MHz": 21.6}, "Ba2": {"Vzz_1e21_V_per_m2": -11.1, "asymmetry": 0.48, "isotope": "137Ba", "quadrupole_coupling_size_MHz": 63.1, "highest_NQR_line_MHz": 32.8}, "Ba3": {"Vzz_1e21_V_per_m2": 10.1, "asymmetry": 0.36, "isotope": "137Ba", "quadrupole_coupling_size_MHz": 57.6, "highest_NQR_line_MHz": 29.4}, "Ba4": {"Vzz_1e21_V_per_m2": 7.24, "asymmetry": 0.4, "isotope": "137Ba", "quadrupole_coupling_size_MHz": 41.3, "highest_NQR_line_MHz": 21.2}, "As1": {"Vzz_1e21_V_per_m2": 2.42, "asymmetry": 0.41, "Vzz_axis": "at 75° to its shortest bond (to Ba)", "isotope": "75As", "quadrupole_coupling_size_MHz": 18.2, "highest_NQR_line_MHz": 9.34}, "As2": {"Vzz_1e21_V_per_m2": 2.09, "asymmetry": 0.03, "Vzz_axis": "at 85° to its shortest bond (to Ba)", "isotope": "75As", "quadrupole_coupling_size_MHz": 15.7, "highest_NQR_line_MHz": 7.87}, "P": {"Vzz_1e21_V_per_m2": 1.82, "asymmetry": 0.27}}}, "ground_state": {"method": "r²SCAN+rVV10", "program": "dft", "energy_above_hull_meV_per_atom": 95, "magnetic_order": "ferromagnetic", "kind_of_order_is_decided_in_this_method": false}, "notes_on_the_results": {"notes": ["By Löwdin's projections, As1's p orbital along the axis of Vzz holds 1.35 electrons, and the two across it 1.37 each on average; As2's p orbital along the axis of Vzz holds 1.35 electrons, and the two across it 1.34 each on average. These counts move charge from anions to cations, so they compare only between sites with like neighbours, and to about 0.03 electron. In our tests an imbalance of under 0.2 electron followed the gradient poorly.", "The remaining notes are on the crystal's structure and ground state.", "The crystal's relaxation moved far from the starting structure.", "The crystal's strongest bonds, judged by their lengths, formed layers before its relaxation, and now form a three-dimensional network.", "The magnetic order is undecided, since a rougher run with opposed spins, which are slight within the atomic spheres, ended near or below parallel spins and wasn't followed up.", "In r²SCAN+rVV10, a gap as narrow as this crystal's is often half the real one, or less."]}, "run_times": {"this_property": ["r²SCAN+rVV10 single point with electric field gradients (13 atoms, 80 k-points, spin-polarised): 48 s on 16 vCPUs (Intel Xeon).", "r²SCAN+rVV10 single point (13 atoms, 80 k-points, spin-polarised): 29 s on 16 vCPUs (AMD EPYC).", "Together these used 21 vCPU-minutes."]}}